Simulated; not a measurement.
{"film": "amorphous AlN", "guest": "Sb", "charge": "+1", "method": "Plane-wave PAW DFT in our DFT code, at Γ, in fixed periodic cells with one added atom of the guest. Many starts were proposed by a learned potential, and r²SCAN found every structure here, with a cutoff of 330 eV, coarse grids and a held total spin. Energies are single points at those structures, with a free spin and the program's search for lower electronic states, in r²SCAN, r²SCAN+rVV10 and PBEsol at 570 eV, and in HSE06 and DD-PBE0 at 510 eV. (The cutoffs are smooth, and the program's warnings quote their upper ends, 10% higher.) Another method may prefer another site, spin or path than r²SCAN's. DD-PBE0 is PBE0 with 1/ε∞ of exact exchange, here 0.23. A full shell with a wide gap was tested for a magnetic state only in r²SCAN. There is no spin–orbit coupling, and no thermal or zero-point term. A cell's highest filled and lowest empty Kohn–Sham levels are given where they lie at the guest, shifted for its images, which can put them outside the gap.", "cells": "The film is modelled by 6 periodic cells, with no surface, which were chosen from 12 for a low energy and a wide gap. First the learned potential PET-MAD-S 1.6 quenched them from the melt at a median rate of about 100 K/ps, with springs to keep hot anions from pairing. r²SCAN, in an earlier build of our DFT code, then aged each by keeping whichever of over 100 local disturbances lowered it, and r²SCAN+rVV10 relaxed it to zero stress. This record uses 3 of them.", "check_against_measurements": "This film and charge haven't been checked. In the method's main check, which it missed, singly charged ions' barriers in SiO₂ and As₂Se₃ were about a quarter too low. Six looser comparisons were from 56% too low to 31% too high, and four disputed or doubtful measurements were missed by factors of 2 to 9.", "known_errors": "Cells' barriers scatter by a median 21% of their mean. A missed chain leaves a barrier too high, and a missed site too low. Searched twice as hard from another seed, 11 barriers under 2.8 eV moved by a mean of 7% (37% at worst). Higher ones are usually too high: 11 moved by a mean of 12% (39% at worst), mostly downwards. The RPA, at r²SCAN's structures, differed from 113 full shells' barriers by a mean of 4%, and VASP's r²SCAN from 14 barriers by 1%. In cells four times as large, 9 barriers at charge +1 moved by a mean of 1.4%, and 3 other saddles weren't found again. Real films have rarer and deeper traps, and other defects, than a few small cells do.", "film_alone": {"atoms_in_a_cell": {"Al": 54, "N": 54}, "density_g_per_cm3": 3.11, "r²SCAN_permittivity_at_Γ_as_a_median_of_three_cells": {"static": 9.71, "optical": 4.26}, "gap_at_Γ_eV": {"r²SCAN": 2.81, "r²SCAN+rVV10": 2.77, "PBEsol": 2.27, "HSE06": 3.54, "DD-PBE0": 4.12}}, "definitions": "A cell's barrier is the highest top on the lowest chain of hops found that takes the guest from its lowest site to a site at least 10 Å away, and counts from the lowest site. The search, in r²SCAN, pulled the guest from the low sites in many directions, ran elastic bands between some of them, converged the saddles that mattered, and relaxed to both sides of each. The other methods were run only at the first site and r²SCAN's one or two highest tops, so they can miss their own highest. It's that atom's own barrier, with no field and no other defect. The charge is the whole cell's, and the barrier has no correction for its images. The film's strain energy is that of its atoms as they stand, with the guest taken away, over the untouched film. Its lasting change compares the last site with the first, each emptied and relaxed. Two of the film's atoms count as bonded up to 0.33 Å over their covalent radii's sum, unless both are Si, Ge, B or P and they share two or more N, O or C neighbours. A bond is listed as broken or made only if their distance also changes by over 0.5 Å, and a metal's contacts with metals, Si or Ge aren't listed.", "this_charge's_mean_energy_over_the_stablest_at_mid-gap_eV": {"r²SCAN": 0.0, "HSE06": 0.0}, "mean_barrier_eV": {"r²SCAN": 5.58, "r²SCAN+rVV10": 5.59, "PBEsol": 5.33, "HSE06": 5.59, "DD-PBE0": 5.59}, "methods_spread_percent_of_r²SCAN's": 5, "methods_agree_on_the_cells'_order": true, "rates": {"about": "log₁₀ of the rate a second of such a move, from each method's mean barrier, with an assumed prefactor of 10¹³ a second, no field, and the film and the charge unchanged. An error of 0.2 eV is 1.5 powers of ten at 400 °C.", "100 °C": {"r²SCAN": -62.4, "r²SCAN+rVV10": -62.5, "PBEsol": -59.0, "HSE06": -62.5, "DD-PBE0": -62.5, "r²SCAN's_slowest_and_fastest_cells": [-74.3, -53.2]}, "400 °C": {"r²SCAN": -28.8, "r²SCAN+rVV10": -28.9, "PBEsol": -26.9, "HSE06": -28.9, "DD-PBE0": -28.9, "r²SCAN's_slowest_and_fastest_cells": [-35.4, -23.7]}}, "by_cell": {"cell 1": {"search": "6 paths that a learned potential proposed, 592 pulls and 32 bands met 119 sites and 40 converged saddles, in 15,139 force calls, of which the last 4,905 gained little or nothing.", "barrier_eV": {"r²SCAN": 4.9, "r²SCAN+rVV10": 4.89, "PBEsol": 4.53, "HSE06": 4.9, "DD-PBE0": 4.88}, "r²SCAN": {"lowest_site": {"film's_bonds_changed": {"broken": {"Al–N": 4}, "made": {"Al–N": 5}}, "neighbours_Å": "N 2.06, N 2.17, Al 2.58, Al 2.87", "guest's_Bader_charge_e": 0.23, "cell's_moment_μB": 0, "highest_filled_level": {"over_the_film's_valence_edge_eV": 0.27, "share_on_the_guest": 0.38}, "film's_strain_energy_eV": 4.01, "atoms_within_3.6_Å_of_the_guest_xyz": "N 1.74 -0.86 0.68; N -1.59 -0.24 1.45; Al 0.01 2.49 -0.68; Al 0.52 -0.94 -2.66; Al -2.51 -1.41 0.27; Al 1.63 -0.46 2.47; N -2.86 -0.55 -1.37; N -1.76 2.44 -1.14; N -1.39 -2.92 0.22; Al -2.21 0.98 -2.20; Al 2.16 -2.42 -0.35; N 1.11 -2.58 -1.90; N 0.36 -1.80 2.86; N -0.82 0.27 -3.31; Al 3.44 -0.14 0.31; Al 0.04 -3.16 1.56; N 1.03 2.63 -2.21; N 0.65 3.46 0.70; Al -1.25 -1.00 3.22"}, "highest_top": {"distance_from_the_lowest_site_Å": 1.7, "film's_bonds_changed_since_then": {"broken": {"Al–N": 8}, "made": {"Al–N": 7}}, "neighbours_Å": "N 2.05, N 2.15, Al 2.46, Al 2.60", "guest's_Bader_charge_e": 0.22, "cell's_moment_μB": 0, "film's_strain_energy_eV": 9.2, "atoms_within_3.6_Å_of_the_guest_xyz": "N -0.79 0.69 -1.76; N -0.83 -1.34 1.46; Al -0.98 2.10 0.82; Al 2.45 0.15 -0.87; N -2.77 0.43 0.49; Al -1.10 -2.77 0.32; N 1.65 2.28 1.52; Al -2.39 -0.49 2.08; Al 1.41 2.96 -0.13; Al 0.39 -1.77 2.78; N 2.24 1.96 -1.48; N 0.56 -3.29 -0.26; Al -1.09 2.53 -1.92; Al -0.49 -0.20 -3.34; N 3.40 0.35 0.65; Al 1.30 -2.65 -1.87; Al 2.58 0.86 2.24; N -0.55 3.50 -0.41; N 1.69 -0.45 3.12; N -2.51 -2.39 -0.92"}, "hops": [{"top_eV": 3.61, "neighbours_at_the_top_Å": "N 2.07, N 2.08, Al 2.52, Al 2.57", "next_site_eV": 2.65, "neighbours_there_Å": "N 1.98, N 2.18, N 2.48, Al 2.55, Al 2.85, Al 3.10", "guest_moves_Å": 1.1, "film's_largest_move_Å": 2.5, "lesser_sites_passed": 2}, {"top_eV": 4.49, "neighbours_at_the_top_Å": "N 1.99, N 2.22, N 2.36, Al 2.50, Al 3.01", "next_site_eV": 3.72, "neighbours_there_Å": "N 2.02, N 2.26, N 2.27, Al 2.51, Al 2.91", "guest_moves_Å": 0.2, "film's_largest_move_Å": 2.1}, {"top_eV": 4.9, "neighbours_at_the_top_Å": "N 2.05, N 2.15, Al 2.46, Al 2.60", "next_site_eV": 1.62, "neighbours_there_Å": "N 2.23, N 2.34, N 2.50, Al 2.63", "guest_moves_Å": 0.9, "film's_largest_move_Å": 3.4, "lesser_sites_passed": 1}, {"top_eV": 3.58, "neighbours_at_the_top_Å": "N 2.20, N 2.40, Al 2.62, N 2.63, N 2.64, Al 2.66, Al 2.89", "next_site_eV": 2.15, "neighbours_there_Å": "N 2.08, N 2.16, Al 2.42, Al 2.75", "guest_moves_Å": 2.7, "film's_largest_move_Å": 2.0, "lesser_sites_passed": 3}, {"top_eV": 4.65, "neighbours_at_the_top_Å": "N 2.13, N 2.17, Al 2.91, Al 2.95", "next_site_eV": 2.02, "neighbours_there_Å": "N 2.09, N 2.17, Al 2.51, Al 3.03", "guest_moves_Å": 5.9, "film's_largest_move_Å": 1.9, "lesser_sites_passed": 17}, {"top_eV": 3.77, "neighbours_at_the_top_Å": "N 2.10, N 2.16, Al 2.85, Al 2.93, Al 2.93", "next_site_eV": 3.3, "neighbours_there_Å": "N 2.15, N 2.19, N 2.55, Al 2.75, Al 2.88, Al 2.89", "guest_moves_Å": 1.9, "film's_largest_move_Å": 1.6, "lesser_sites_passed": 1}], "film's_bonds_changed_at_the_end": {"broken": {"Al–N": 11}, "made": {"Al–N": 10}}, "lasting_change_in_the_film_eV": -0.12}}, "cell 2": {"search": "9 paths that a learned potential proposed, 211 pulls and 7 bands met 110 sites and 40 converged saddles, in 9,960 force calls, of which the last 4,763 gained little or nothing.", "barrier_eV": {"r²SCAN": 6.47, "r²SCAN+rVV10": 6.5, "PBEsol": 6.24, "HSE06": 6.44, "DD-PBE0": 6.44}, "r²SCAN": {"lowest_site": {"film's_bonds_changed": {"broken": {"Al–N": 8}, "made": {"Al–N": 7}}, "neighbours_Å": "N 2.05, N 2.17, Al 2.54, Al 3.00", "guest's_Bader_charge_e": 0.39, "cell's_moment_μB": 0, "highest_filled_level": {"over_the_film's_valence_edge_eV": 0.32, "share_on_the_guest": 0.27}, "film's_strain_energy_eV": 2.88, "atoms_within_3.6_Å_of_the_guest_xyz": "N 0.94 -1.32 1.26; N 1.21 -0.48 -1.73; Al -1.55 -1.91 -0.62; N 2.62 0.78 0.54; Al -0.29 -0.23 -2.81; N -0.94 1.50 -2.27; Al 2.47 0.89 -1.34; Al 1.48 1.90 1.79; Al 2.77 -1.00 1.02; Al 0.59 -0.69 2.98; N -2.80 -1.37 0.65; N -1.64 -1.52 -2.47; N -1.24 -0.16 3.17; Al 2.00 -2.25 -1.62; Al 0.04 3.01 -1.62; N -0.35 2.74 2.23; N -2.87 1.76 1.14"}, "highest_top": {"distance_from_the_lowest_site_Å": 3.6, "film's_bonds_changed_since_then": {"broken": {"Al–N": 10}, "made": {"Al–N": 7}}, "neighbours_Å": "N 1.98, N 2.15, Al 2.41, Al 2.59, Al 3.05", "guest's_Bader_charge_e": 0.18, "cell's_moment_μB": 0, "highest_filled_level": {"over_the_film's_valence_edge_eV": 0.72, "share_on_the_guest": 0.3}, "film's_strain_energy_eV": 8.46, "atoms_within_3.6_Å_of_the_guest_xyz": "N -1.91 -0.03 -0.49; N 0.07 -1.72 1.29; Al 0.59 -2.05 -1.12; Al 0.07 2.59 -0.03; N 2.22 -1.27 -1.50; N 0.31 2.41 1.77; Al 3.04 -0.20 -0.19; N 2.57 -0.14 1.73; Al -2.52 1.72 -1.00; Al -2.36 -1.37 -1.69; Al -3.09 -0.11 0.95; Al 1.83 -1.88 1.95; N -0.81 -2.29 -2.24; Al 1.80 1.43 2.42; Al -1.39 -2.27 2.21; N -1.76 3.01 0.10; N -2.52 1.11 2.17; N 0.19 0.34 -3.51"}, "hops": [{"top_eV": 2.64, "neighbours_at_the_top_Å": "N 2.38, Al 2.54, N 2.54, Al 2.88, Al 3.15", "next_site_eV": 2.27, "neighbours_there_Å": "N 2.10, Al 2.67, Al 2.82, Al 2.87", "guest_moves_Å": 1.9, "film's_largest_move_Å": 1.2}, {"top_eV": 5.25, "neighbours_at_the_top_Å": "N 1.95, N 2.16, Al 2.38, N 2.66, Al 2.81, Al 2.95", "next_site_eV": 4.25, "neighbours_there_Å": "N 1.99, N 2.13, Al 2.60, Al 2.80, Al 2.96", "guest_moves_Å": 1.8, "film's_largest_move_Å": 1.9, "lesser_sites_passed": 2}, {"top_eV": 6.47, "neighbours_at_the_top_Å": "N 1.98, N 2.15, Al 2.41, Al 2.59, Al 3.05", "next_site_eV": 3.74, "neighbours_there_Å": "N 2.08, N 2.13, Al 2.52, Al 2.69", "guest_moves_Å": 2.0, "film's_largest_move_Å": 2.2, "lesser_sites_passed": 2}, {"top_eV": 4.27, "neighbours_at_the_top_Å": "N 2.25, N 2.26, N 2.54, Al 2.62, Al 2.73, Al 2.85, Al 2.87", "next_site_eV": 0.58, "neighbours_there_Å": "N 2.06, N 2.12, Al 2.61, Al 2.91, Al 3.14", "guest_moves_Å": 1.3, "film's_largest_move_Å": 2.8, "lesser_sites_passed": 2}, {"top_eV": 5.64, "neighbours_at_the_top_Å": "N 2.31, N 2.33, N 2.52, Al 2.66, Al 2.80, Al 2.84", "next_site_eV": 3.7, "neighbours_there_Å": "N 2.09, N 2.17, Al 2.51, Al 2.75, Al 3.08", "guest_moves_Å": 1.9, "film's_largest_move_Å": 3.3, "lesser_sites_passed": 1}, {"top_eV": 6.08, "neighbours_at_the_top_Å": "N 2.10, N 2.25, N 2.34, Al 2.49, Al 2.58", "next_site_eV": 1.76, "neighbours_there_Å": "N 2.10, N 2.17, Al 2.48, N 2.63, Al 2.71", "guest_moves_Å": 4.7, "film's_largest_move_Å": 0.9, "lesser_sites_passed": 4}], "film's_bonds_changed_at_the_end": {"broken": {"Al–N": 10}, "made": {"Al–N": 10}}, "lasting_change_in_the_film_eV": 0.27}}, "cell 3": {"search": "6 paths that a learned potential proposed, 209 pulls and 18 bands met 100 sites and 30 converged saddles, in 9,334 force calls, of which the last 4,891 gained little or nothing.", "barrier_eV": {"r²SCAN": 5.36, "r²SCAN+rVV10": 5.39, "PBEsol": 5.23, "HSE06": 5.44, "DD-PBE0": 5.44}, "r²SCAN": {"lowest_site": {"film's_bonds_changed": {"broken": {"Al–N": 3}, "made": {"Al–N": 3}}, "neighbours_Å": "N 2.24, N 2.24, N 2.28, Al 2.63, Al 3.01", "guest's_Bader_charge_e": 0.27, "cell's_moment_μB": 0, "highest_filled_level": {"over_the_film's_valence_edge_eV": -0.2, "share_on_the_guest": 0.29}, "film's_strain_energy_eV": 3.32, "atoms_within_3.6_Å_of_the_guest_xyz": "N -0.96 2.01 0.16; N 1.35 -1.55 -0.88; N 0.13 0.94 -2.08; Al -1.61 -1.58 -1.35; Al 1.27 -0.49 -2.47; Al 0.13 2.43 1.59; Al 0.20 2.64 -1.26; Al -2.09 -1.62 1.44; Al 0.29 -2.99 -0.25; N -0.47 -2.71 1.42; Al -2.63 1.53 0.92; Al 2.88 -1.33 0.30; Al 1.68 0.27 2.81; N 1.87 1.90 1.95; N -2.49 0.07 2.23; Al -1.54 0.98 -2.90; N 0.14 -0.54 3.44; N 2.45 -1.28 2.16; N -3.05 -1.79 -0.16; Al 2.91 2.00 0.40; Al 0.78 -2.16 2.75; N -2.41 -0.59 -2.60"}, "highest_top": {"distance_from_the_lowest_site_Å": 1.9, "film's_bonds_changed_since_then": {"broken": {"Al–N": 3}, "made": {"Al–N": 2}}, "neighbours_Å": "N 1.91, Al 2.39, Al 2.40", "guest's_Bader_charge_e": 0.01, "cell's_moment_μB": 0, "lowest_empty_level": {"over_the_film's_valence_edge_eV": 1.0, "share_on_the_guest": 0.42}, "film's_strain_energy_eV": 8.08, "atoms_within_3.6_Å_of_the_guest_xyz": "N 0.98 -1.12 1.19; Al 0.65 1.53 -1.72; Al -2.13 0.97 0.54; Al -0.57 -2.20 1.32; N -1.76 -2.26 -0.33; N 0.34 0.00 -2.95; Al 2.48 -0.22 1.82; N -0.48 2.84 -1.46; N -2.92 0.95 -1.16; Al 2.13 -2.53 0.21; N -1.55 2.61 1.35; N 2.55 -1.61 -1.45; N 2.38 1.48 -1.91; Al 2.22 -0.25 -2.64; N -1.23 -1.50 2.88; N 3.05 1.45 1.25"}, "hops": [{"top_eV": 5.36, "neighbours_at_the_top_Å": "N 1.91, Al 2.39, Al 2.40", "next_site_eV": 3.28, "neighbours_there_Å": "N 2.15, N 2.16, Al 2.47, N 2.58, Al 2.77, Al 3.10, Al 3.16", "guest_moves_Å": 3.6, "film's_largest_move_Å": 2.0, "lesser_sites_passed": 4}, {"top_eV": 4.56, "neighbours_at_the_top_Å": "N 2.04, N 2.42, N 2.53, Al 2.58, Al 2.63, Al 2.66, Al 2.77", "next_site_eV": 2.11, "neighbours_there_Å": "N 2.03, N 2.03, Al 2.57, Al 2.68, Al 2.72", "guest_moves_Å": 2.0, "film's_largest_move_Å": 1.0, "lesser_sites_passed": 1}, {"top_eV": 4.58, "neighbours_at_the_top_Å": "N 2.13, N 2.23, N 2.23, Al 2.50, Al 2.74", "next_site_eV": 3.49, "neighbours_there_Å": "N 2.11, N 2.15, N 2.24, Al 2.55, Al 2.63", "guest_moves_Å": 1.3, "film's_largest_move_Å": 2.2, "lesser_sites_passed": 1}, {"top_eV": 4.13, "neighbours_at_the_top_Å": "N 1.98, N 2.24, Al 2.50, Al 2.62, N 2.62, Al 2.76", "next_site_eV": 0.7, "neighbours_there_Å": "N 2.28, N 2.31, N 2.56, Al 2.78, Al 2.87, Al 3.09, Al 3.14", "guest_moves_Å": 3.4, "film's_largest_move_Å": 1.7}, {"top_eV": 3.58, "neighbours_at_the_top_Å": "N 2.04, N 2.47, Al 2.49, Al 2.97, Al 3.07", "next_site_eV": 3.3, "neighbours_there_Å": "N 2.06, N 2.18, Al 2.55, Al 2.94", "guest_moves_Å": 2.6, "film's_largest_move_Å": 1.2, "lesser_sites_passed": 1}, {"top_eV": 4.24, "neighbours_at_the_top_Å": "N 2.29, N 2.40, Al 2.73, Al 2.75, Al 2.76, Al 2.77", "next_site_eV": 3.26, "neighbours_there_Å": "N 2.25, N 2.35, N 2.38, Al 2.54, Al 2.58, Al 2.82", "guest_moves_Å": 3.1, "film's_largest_move_Å": 1.7, "lesser_sites_passed": 3}], "film's_bonds_changed_at_the_end": {"broken": {"Al–N": 5}, "made": {"Al–N": 5}}, "lasting_change_in_the_film_eV": -0.69}}}, "doubts": ["Some of these results are doubtful; see the notes after them."], "notes_on_the_results": {"doubts": ["In cell 2 the guest leaves the film damaged, so a lower way probably exists, which may be a collective one."]}, "run_times": ["further relaxations at one charge, in r²SCAN at the searches' cutoff, in our DFT code, 3 runs (109 atoms): 674 to 1,310 s each on 8 vCPUs (Intel Xeon).", "a stretch of the search for hops, in r²SCAN at the searches' cutoff, in our DFT code, 8 runs (109 atoms): 1,391 to 7,542 s each on 16 vCPUs (AMD EPYC, AMD EPYC 9755, Intel Xeon).", "searches for saddles and their ends with a learned potential, and not DFT, 6 runs (109 atoms): 479 to 652 s each on one shared H100.", "saddles from proposed paths, in r²SCAN at the searches' cutoff, in our DFT code, 3 runs (109 atoms): 1,748 to 6,869 s each on 8 vCPUs (AMD EPYC 9755, Intel Xeon).", "bands that could complete a lower chain, in r²SCAN at the searches' cutoff, in our DFT code, 3 runs (109 atoms): 43 to 50 s each on one H100.", "a stretch of the search for hops, in r²SCAN at the searches' cutoff, in our DFT code (109 atoms): 478 s on one H100.", "single points in r²SCAN, with the search for lower states, in our DFT code, 12 runs (108 to 109 atoms): 54 to 685 s each on 8 vCPUs (AMD EPYC 9755, Intel Xeon, Intel Xeon 6975P-C).", "single points in r²SCAN, then r²SCAN+rVV10, then PBEsol, with the search for lower states, in our DFT code, 6 runs (109 atoms): 77 to 184 s each on 8 vCPUs (AMD EPYC, AMD EPYC 9755).", "single points in HSE06, then DD-PBE0, with the search for lower states, in our DFT code, 6 runs (109 atoms): 22 to 34 s each on one H100.", "relaxations of the film with the guest taken out, in r²SCAN at the searches' cutoff, in our DFT code, 3 runs (108 atoms): 140 to 217 s each on 4 vCPUs (AMD EPYC 9755)."]}